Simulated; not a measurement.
{"formula": "ZrO2", "space_group": "Fm-3m", "property": "the optical frequencies, with the atoms that move in each", "method": {"name": "lattice dynamics at Γ, starting from the crystal as relaxed in optB88-vdW", "program": "VASP 6.6.1", "run_in": "optB88-vdW", "as_run": ["VASP calculated the vibrations at Γ from displacements in optB88-vdW, for the relaxed crystal."], "in_general": "The harmonic frequencies at the zone centre of the primitive cell are calculated in the ground state's own method and magnetic order, for a metal or an insulator. They leave out the longitudinal shift, anharmonicity and the rest of the zone, so they can't show that a crystal is stable. Against 15 or more crystals' measurements, r²SCAN's and HSE06's highest frequency was typically 2 or 3% off, more if soft. Our DFT code gives the force constants, or VASP the forces on displaced atoms, from which our own scripts take them. The scripts impose the crystal's symmetry and the acoustic sum rule, and find the modes.", "caveats": ["Pure ZrO₂ is cubic only when very hot. Cubic crystals measured at room temperature usually hold Y or Ca, with O vacancies. This is the pure oxide."]}, "notes": ["VASP calculated the vibrations at Γ from displacements in optB88-vdW, for the relaxed crystal."], "structure": {"cell": {"a": 5.109}, "sites": [["Zr", "4a", 0, 0, 0], ["O", "8c", 0.25, 0.25, 0.25]], "relaxed_in": "optB88-vdW", "starting_structure": "a measured one from the Crystallography Open Database"}, "values": {"lowest_optical_vibration_at_Γ_in_cm⁻¹": 238, "highest_vibration_at_Γ_without_the_longitudinal_shift_in_cm⁻¹": 561}, "notes_on_the_results": {"notes": ["Optical vibrations at Γ in cm⁻¹, each with the element that has the largest share of its kinetic energy: 238 (×3, 74% O), 561 (×3, 100% O). In a polar crystal these are the transverse frequencies.", "Each element's frequency in cm⁻¹, if one of its atoms moved in every primitive cell, all in step, with the other atoms held, as a root mean square over sites and directions: Zr 121 and O 422. That leaves out the forces between an atom and its own copies, the nearest 3.6 Å away, so an atom that moved alone could be far faster. The root mean square of all the frequencies at Γ, with the three acoustic ones as zero, is 352 cm⁻¹."]}, "run_times": {"this_calculation": ["VASP, optB88-vdW forces in one displaced cell for Γ phonons, 4 runs (3 atoms, 7×7×7 k-mesh): 19 to 31 s each on 16 vCPUs (AMD EPYC), summing to 99 s."]}}